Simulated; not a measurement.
{"formula": "Rb3La3PaS8", "space_group": "R-3m", "property": "Bader charges", "method": {"name": "r²SCAN+rVV10, with Bader's analysis of the density", "program": "our DFT code", "known_error": "In our tests on over 100 crystals, our DFT code's and VASP's mean charges of an element differed by 0.01 e in the median, and by about 0.3 e at most, in perchlorates, where our DFT code's match a calculation with all the electrons."}, "notes": ["Sites are numbered by element in the order of the structure's list, and are given only where an element's atoms differ by 0.05 e or more.", "A Bader charge is not an oxidation state: in a salt it's usually smaller, and in an alloy it also counts how the atoms share the space.", "Our own script averages the atoms' charges, and gives any maximum of the density on a bond between two like atoms of a non-metal or metalloid to those atoms.", "The values leave out spin–orbit coupling.", "The remaining notes are on the crystal's structure and ground state.", "Few compounds of Pa have been made, so a missing competing phase is likelier than usual.", "A partly filled 5f shell has several states in r²SCAN, and a calculation can end in one that is up to 0.1 eV per atom above the lowest, with another gap and another ranking of the magnetic orders.", "r²SCAN puts the filled 5f levels of protactinium too high and the empty ones too low, so the real gap may be much wider than r²SCAN's.", "With spin–orbit coupling a gap in r²SCAN+rVV10 is usually too narrow, so it needn't be nearer the real one than the gap without.", "r²SCAN+rVV10 can choose the wrong magnetic order, or give one to a crystal that really has none."], "caution": "The crystal's structure or ground state is in some doubt; see the notes after the results.", "values": {"mean_charges_e": {"Rb": 0.81, "La": 1.93, "Pa": 2.24, "S": -1.31}, "charges_of_unlike_sites_e": {"S1": -1.35, "S2": -1.29}, "mean_basin_volumes_Å3": {"Rb": 28.8, "La": 21.7, "Pa": 20.5, "S": 35.6}}, "structure": {"cell": {"a": 8.488, "c": 23.026}, "sites": [["Rb", "9d", 0.5, 0, 0.5], ["La", "9e", 0.5, 0, 0], ["Pa", "3a", 0, 0, 0], ["S", "6c", 0, 0, 0.2669], ["S", "18h", 0.1585, 0.8415, 0.0638]], "relaxed_in": "r²SCAN+rVV10", "starting_structure": "a calculated one from the Alexandria database"}, "ground_state": {"method": "r²SCAN+rVV10", "program": "our DFT code", "energy_above_hull_meV_per_atom": 28, "magnetic_order": "ferromagnetic", "kind_of_order_is_decided_in_this_method": false}, "notes_on_the_results": {"notes": ["The basins leave out 5% of the cell, where the density is under 0.001 electrons per bohr³.", "The remaining notes are on the crystal's structure and ground state.", "The ground state's moments on protactinium are the spins alone, without the orbital moments that spin–orbit coupling brings. The real moments on protactinium, and their order, may be quite different, or they may vanish.", "The magnetic order is undecided, since the lowest states are too close to rank with confidence. The spins lie 8.5 Å or more apart and hardly couple, so they would be paramagnetic at all but the lowest temperatures.", "The gap depends on the order: in r²SCAN+rVV10 and on the same k-points, another state, with opposed spins and no net moment, has a gap that is 0.05 eV wider."]}, "run_times": {"this_property": ["Our DFT code, r²SCAN+rVV10 single point with Bader charges (15 atoms, 128 k-points, spin-polarised): 54 s on 16 vCPUs (Intel Xeon)."]}}